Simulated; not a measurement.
{"formula": "La3GaCrS7", "space_group": "P6_3", "property": "band gap", "method": {"name": "HSE06, without phonons or spin–orbit coupling", "program": "dft", "known_error": "In our tests on 44 magnetic insulators of 3d metals, HSE06 missed the measured gap, mostly an edge of absorption, by 0.7 eV on average, and was usually too wide."}, "notes": ["Whether the gap is direct is judged in the zone of the magnetic cell, which is twice as large as the crystal's primitive cell and folds its bands.", "HSE06 can open a false gap in a magnetic chalcogenide, pnictide or intermetallic compound of V, Cr, Fe, Co or Ni that is really a metal, or make a real gap far too wide: in one of our tests three times the measured one.", "The remaining notes are on the crystal's structure and ground state.", "r²SCAN can choose the wrong magnetic order, or give one to a crystal that really has none."], "caution": "Some of these results are doubtful; see the notes after them.", "structure": {"cell": {"a": 10.251, "c": 6.046}, "sites": [["La", "6c", 0.1391, 0.3739, 0], ["Ga", "2b", "1/3", "2/3", 0.4188], ["Cr", "2a", 0, 0, 0.2884], ["S", "2b", "1/3", "2/3", 0.7878], ["S", "6c", 0.0858, 0.228, 0.539], ["S", "6c", 0.1, 0.5825, 0.2719]], "relaxed_in": "r²SCAN", "starting_structure": "a guess, made by putting other elements into another crystal's structure, and relaxing or resizing it with learned potentials"}, "values": {"band_gap_eV": 1.71, "gap_type": "direct", "least_direct_gap_eV": 1.71}, "ground_state": {"method": "r²SCAN", "program": "dft", "energy_above_hull_meV_per_atom": 0, "band_gap_eV": 0.36, "magnetic_order": "antiferromagnetic"}, "notes_on_the_results": {"notes": ["HSE06's state is the lower of two that were found with the d or f orbitals filled differently, by 14 meV per atom.", "The remaining notes are on the crystal's structure and ground state.", "In its magnetic order, a distortion shifts atoms by up to 0.01 Å, which is averaged out in the structure that is given."]}, "run_times": {"this_property": ["HSE06 single point with band energies, 2 runs (48 atoms, 9 k-points, bands at 1 k-point, spin-polarised): 25 to 80 min each on 32 vCPUs (AMD EPYC).", "PBEsol+U single point, 5 runs (48 atoms, 3 k-points, spin-polarised): 45 s to 1.8 min each on 4 vCPUs (AMD EPYC), summing to 7.1 min.", "PBEsol+U single point, 4 runs (48 atoms, 3 k-points, spin-polarised): 75 s to 3.0 min each on 16 vCPUs (AMD EPYC), summing to 8.1 min.", "PBEsol+U search for the lowest filling of the orbitals (48 atoms, 3 k-points, spin-polarised, light settings): 12 min on 4 vCPUs (AMD EPYC).", "PBEsol+U single point (48 atoms, 3 k-points, spin-polarised): 41 s on 4 vCPUs (AMD EPYC).", "Together these used 59 vCPU-hours."]}}